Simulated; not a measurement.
{"formula": "Nb14MoRu", "space_group": "Cmmm", "property": "electric field gradients and quadrupole couplings", "method": {"name": "r²SCAN", "program": "dft", "known_error": "In our tests on 74 crystals, 83 quadrupole couplings of various elements lay typically 10% from the measured ones, and within 25% four times in five, though small ones can be far off."}, "notes": ["The gradients are for atoms at rest. Vzz is the tensor's principal value of largest size. A coupling is the size of eQVzz/h, for the isotope's tabulated quadrupole moment Q (Stone, IAEA, INDC(NDS)-0833, 2021). A site's number counts its element's sites in the structure's order."], "caution": "Some of these results are doubtful; see the notes after them.", "structure": {"cell": {"a": 6.518, "b": 9.267, "c": 9.284}, "sites": [["Nb", "2a", 0, 0, 0], ["Nb", "2b", 0.5, 0, 0], ["Nb", "4e", 0.25, 0.25, 0], ["Nb", "4f", 0.25, 0.25, 0.5], ["Nb", "8n", 0, 0.2499, 0.2502], ["Nb", "8o", 0.2504, 0, 0.2618], ["Mo", "2c", 0.5, 0, 0.5], ["Ru", "2d", 0, 0, 0.5]], "relaxed_in": "r²SCAN", "starting_structure": "a calculated one from the Alexandria database"}, "values": {"sites": {"Nb1": {"Vzz_1e21_V_per_m2": -1.83, "asymmetry": 0.07, "Vzz_axis": "along c", "isotope": "93Nb", "quadrupole_coupling_size_MHz": 14.1, "highest_NQR_line_MHz": 2.36}, "Nb2": {"Vzz_1e21_V_per_m2": 1.65, "asymmetry": 0.91, "Vzz_axis": "along a", "isotope": "93Nb", "quadrupole_coupling_size_MHz": 12.8, "highest_NQR_line_MHz": 1.98}, "Nb3": {"Vzz_1e21_V_per_m2": 1.63, "asymmetry": 0.82, "Vzz_axis": "at 28° to its shortest bond (to Nb)", "isotope": "93Nb", "quadrupole_coupling_size_MHz": 12.6, "highest_NQR_line_MHz": 1.99}, "Nb4": {"Vzz_1e21_V_per_m2": -3.07, "asymmetry": 0.71, "Vzz_axis": "at 29° to its shortest bond (to Mo)", "isotope": "93Nb", "quadrupole_coupling_size_MHz": 23.8, "highest_NQR_line_MHz": 3.8}, "Nb5": {"Vzz_1e21_V_per_m2": 2.04, "asymmetry": 0.09, "Vzz_axis": "at 51° to its shortest bond (to Nb)", "isotope": "93Nb", "quadrupole_coupling_size_MHz": 15.8, "highest_NQR_line_MHz": 2.63}, "Nb6": {"Vzz_1e21_V_per_m2": -1.97, "asymmetry": 0.81, "Vzz_axis": "at 21° to its shortest bond (to Ru)", "isotope": "93Nb", "quadrupole_coupling_size_MHz": 15.3, "highest_NQR_line_MHz": 2.4}, "Mo": {"Vzz_1e21_V_per_m2": 4.72, "asymmetry": 0.78, "isotope": "95Mo", "quadrupole_coupling_size_MHz": 2.51, "highest_NQR_line_MHz": 0.688}, "Ru": {"Vzz_1e21_V_per_m2": -1.53, "asymmetry": 0.25, "isotope": "101Ru", "quadrupole_coupling_size_MHz": 17.0, "highest_NQR_line_MHz": 5.04}}}, "ground_state": {"method": "r²SCAN", "program": "dft", "energy_above_hull_meV_per_atom": 5, "magnetic_order": "none"}, "notes_on_the_results": {"notes": ["At Nb1, a coarser mesh of k-points changes the gradient by 10%.", "At Nb2, a coarser mesh of k-points changes the gradient by 21%.", "At Nb3, a coarser mesh of k-points changes the gradient by 17%.", "At Nb4, a coarser mesh of k-points changes the gradient by 9%.", "At Nb5, a coarser mesh of k-points changes the gradient by 9%.", "At Nb6, a coarser mesh of k-points changes the gradient by 14%.", "By Löwdin's projections, Nb4's d orbitals hold 4.24 electrons, and dxy + dx²−y² − (dxz + dyz)/2 − dz² is +0.10, with z along the axis of Vzz; Nb5's d orbitals hold 4.38 electrons, and dxy + dx²−y² − (dxz + dyz)/2 − dz² is −0.01, with z along the axis of Vzz; Nb6's d orbitals hold 4.29 electrons, and dxy + dx²−y² − (dxz + dyz)/2 − dz² is +0.11, with z along the axis of Vzz. These counts move charge from anions to cations, so they compare only between sites with like neighbours, and to about 0.03 electron. A positive imbalance makes Vzz more positive, but uneven p orbitals, which aren't counted, often outweigh it.", "At Mo and Ru, a coarser mesh of k-points may change the gradient by up to a quarter, or by 0.04 × 10²¹ V/m² where it is small.", "Where the asymmetry is near 1, Vzz's sign and axis say little."]}, "run_times": {"this_property": ["r²SCAN single point with electric field gradients, 2 runs (16 atoms): 18 s (400 k-points) and 21 s (847 k-points) on 16 vCPUs.", "r²SCAN single point (16 atoms, 800 k-points): 37 s on 16 vCPUs (AMD EPYC).", "Together these used 20 vCPU-minutes."]}}